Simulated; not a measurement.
{"fragment": "Hf(cyclo[CCHCHCHCH])Cl3", "formula": "HfC5H4Cl3", "face": "HfN(100)", "about": "Part of a network of reactions for the thermal atomic layer deposition of HfN on itself. The slab was cut from the crystal at rev-vdW-DF2's lattice (a = 4.529 Å), and is 6.9 Å thick, with its lowest 50% of atoms held and Hf and N outermost. In rev-vdW-DF2 it had the lowest surface energy of 6 endings with the film's own formula, of 6 low-index faces that aren't polar, each in its smallest cell. In rev-vdW-DF2's tests of this slab with Cl, CO and an adatom, a finer k-mesh than the energies' moved an energy of adsorption by up to 0.02 eV (1.1%), a wider cell (where the site was the same) by 0.01 eV (0.6%), and more held layers by 0.07 eV (3.0%), where the percentages are of those energies' mean size. Its low work function can bring the program's warning of density in the vacuum, but 7.5 Å more vacuum moved the energies of NH₃, NH₂ and Br by at most 0.001 eV (0.1% of their binding). Vibrations are taken on a rigid slab, so by the reduced mass the stretch of a bond to one of its N, other than H's, can be a quarter or more too low.", "method": "Plane-wave PAW DFT. rev-vdW-DF2 made the structures and vibrations, from starts that learned potentials proposed, and r²SCAN+rVV10, optB88-vdW and RPBE are single points on those structures. optB88-vdW is close kin to rev-vdW-DF2, so their agreement shows little, and RPBE has no dispersion, so it binds large fragments too weakly. A star marks what is adsorbed. Each fragment is alone in its cell on a clean face, where a film that grows is crowded and rough. Energies are electronic, with no zero-point energy unless they say so. The slab is Hf40N40, with its lowest 40 atoms held, in a cell of 1.03 nm² by 25 Å, with a dipole correction. Its k-mesh is 2×2 shifted for structures and 3×3 for energies, which are extrapolated from a Gaussian smearing of 0.2 eV. Each energy had a search for lower electronic states. rev-vdW-DF2's also tested for a magnet, and the other methods have spin only where it found one. Free molecules and solids were relaxed in rev-vdW-DF2 too, in cells and meshes of their own, and each method has one cutoff for them and the slab. Atoms count as bonded within 1.22 times the sum of their covalent radii plus 0.1 Å, and hollows of different stacking aren't told apart. Wavenumbers are with the slab held still, so by the reduced mass the stretch of a bond to one of its atoms is too low, by up to about half where that atom is much the lighter.", "search": "The learned potential PET-MAD relaxed 112 starts, which were made by docking it at random sites. It then tried 96 changes to the lowest. Another learned potential relaxed 144 more starts. DFT relaxed 2 of the proposed structures.", "known_errors": ["Against 9 binding energies of H, O and small molecules on Ru, Rh and Ir, derived from measurements, the mean absolute error was 0.33 eV (29% of the mean size) in rev-vdW-DF2, 0.49 (43%) in r²SCAN+rVV10, 0.33 (29%) in optB88-vdW and 0.29 (25%) in RPBE. In rev-vdW-DF2, all of them were too strong. RPBE's error is mostly that of NH₃ and two alkanes, which it binds too weakly or not at all. In rev-vdW-DF2, 7 differences between them of over 0.2 eV (0.61 on average) were 25% off, and 100% had the right sign. So rev-vdW-DF2 missed our pass mark (0.2 eV and 25%, with differences under 50% off and 85% right in sign). Trends between faces are barely tested. No measured case had a halogen, a precursor or a large ligand, or was on Mo or a compound.", "In all 26 whole reactions that were checked against tabulated enthalpies (of metal halides, carbonyls and RuO₄), all four methods put the way from the gaseous precursor to the film too far uphill, by a mean 1.6 to 1.9 eV a molecule (47% to 57% of the mean size). Their spread doesn't show this error, and how it's shared among the steps is unknown.", "A random 75 early fragments were searched again, about three times as hard and from another seed. In rev-vdW-DF2 that found a state over 0.1 eV lower (3% of a mean formation energy) in 6 of them, by at most 0.8 eV. The larger ones among them had had about 50 to 65 starts on PET-MAD, where later ones have 112."], "first_starts_that_became_something_else_on_PET-MAD": {"Hf(cyclo[CCHCHCHCH])Cl2* + Cl*": 5, "Hf([CH]1[C]2[CH]3[CH]1[CH]23)Cl3*": 1, "Hf(CHCHCHCCH)Cl3*": 1}, "formation_energy_eV": {"reaction": "Hf(solid) + 5 CH4(g) + 3 HCl(g) → Hf(cyclo[CCHCHCHCH])Cl3* + 9.5 H2(g)", "rev-vdW-DF2": -3.35, "r²SCAN+rVV10": -3.64, "optB88-vdW": -3.9, "RPBE": -0.35, "range": "3.55 eV, 126% of their mean size (0.55 eV without RPBE)", "signs": "agree"}, "in_rev-vdW-DF2": {"bonded": "Hf to 4 Hf and 1 N; C to 1 Hf; Cl to 1 Hf (×3)", "bonds_to_the_slab_Å": {"Hf1–N(s)": [2.13], "Hf1–Hf(s)": [3.02, 3.18, 3.19, 3.34], "C2–Hf(s)": [2.37], "Cl11–Hf(s)": [2.62], "Cl12–Hf(s)": [2.6], "Cl13–Hf(s)": [2.62]}, "own_bonds_Å": {"Hf1–C2": 2.3, "C2–C3": 1.46, "C3–C5": 1.42, "C5–C7": 1.42, "C2–C9": 1.46, "C7–C9": 1.41, "Hf1–Cl11": 2.5, "Hf1–Cl12": 2.61, "Hf1–Cl13": 2.49}, "bader_charge_e": -1.4, "bader_charges_e": {"Hf1": 1.9, "C2": -0.68, "C3": -0.18, "C5": -0.12, "C7": -0.12, "C9": -0.17, "Cl11": -0.7, "Cl12": -0.72, "Cl13": -0.7}, "work_function_eV": {"clean": 2.87, "with_it": 3.76}, "d_band_centre_of_the_bonded_atoms_when_clean_eV": 1.44, "largest_move_of_a_slab_atom_Å": 0.19, "wavenumbers_cm-1": "63 65 74 94 118 133 151 160 170 172 183 190 216 223 241 276 276 318 590 634 720 733 806 814 830 842 986 1017 1037 1082 1096 1240 1317 1381 1388 3061 3065 3081 3096", "poses_and_their_eV_above_it_on_the_structures_mesh": [["Hf to 4 Hf and 1 N; C to 1 Hf; Cl to 1 Hf (×3)", 0.0], ["Hf to 4 Hf and 1 N; C to 1 Hf; Cl to 1 Hf (×3)", 0.36]], "structure_Å": "Hf1 0.00 0.00 2.16; C2 2.05 -1.02 2.31; C3 3.37 -0.40 2.45; H4 3.52 0.68 2.54; C5 4.36 -1.36 2.74; H6 5.40 -1.16 3.02; C7 3.73 -2.64 2.75; H8 4.20 -3.58 3.04; C9 2.36 -2.44 2.47; H10 1.59 -3.21 2.56; Cl11 -1.19 -2.15 2.59; Cl12 -2.30 1.14 2.62; Cl13 1.01 2.24 2.58; Hf(s) 0.81 2.16 -0.03; Hf(s) 1.85 -0.93 -0.05; Hf(s) -2.29 1.14 0.02; Hf(s) -1.25 -1.96 -0.03; N(s) -0.23 0.10 0.04"}, "run_times": ["a search for a fragment's poses with the learned potential PET-MAD (93 atoms): 869 s on 16 vCPUs (Intel Xeon).", "relaxations with a learned potential, and not DFT (93 atoms): 26 s on one shared H100.", "rev-vdW-DF2 relaxation of a slab, 3 runs (80 to 93 atoms): 41 to 342 s each on 16 vCPUs (AMD EPYC, Intel Xeon).", "rev-vdW-DF2 single point on a slab, with a search for lower electronic states, 3 runs (80 to 93 atoms): 50 to 972 s each on 16 vCPUs (AMD EPYC, Intel Xeon).", "r²SCAN+rVV10 single point on a slab, with a search for lower electronic states, 2 runs (80 to 93 atoms): 185 to 239 s each on 16 vCPUs (AMD EPYC, Intel Xeon).", "optB88-vdW single point on a slab, with a search for lower electronic states, 2 runs (80 to 93 atoms): 68 to 101 s each on 16 vCPUs (AMD EPYC).", "RPBE single point on a slab, with a search for lower electronic states, 2 runs (80 to 93 atoms): 60 to 89 s each on 16 vCPUs (AMD EPYC).", "rev-vdW-DF2 force constants of an adsorbate by finite differences in the DFT code, 3 runs (93 atoms): 385 to 1,671 s each on 16 vCPUs (AMD EPYC, Intel Xeon)."]}